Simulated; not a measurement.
{"formula": "Ti5S4", "space_group": "I4/m", "property": "orbital make-up of the electronic states", "method": {"name": "r²SCAN, with Löwdin's projections of the states", "program": "our DFT code", "known_error": "In our tests on 61 crystals, our DFT code and VASP agreed within 0.05 eV on a centre and 1 point on a share nine times in ten, but another choice of orbitals often changes a share by 10 to 60% of itself, and typically moves a centre by 0.1 eV, or by 0.3 for an early metal's d and 0.7 for a metal's p."}, "notes": ["Our DFT code projects the states on free atoms' orbitals, made orthogonal by Löwdin's method, and our own script averages over energy, so counts and shares are approximate.", "A shell's centre is the mean energy of the middle 80% of its filled states, over all its element's atoms, and its marks are the means around their 10% and 90% points. Its count includes its share of the bonds, so a formally empty shell has one too.", "Energies are from the Fermi level, and states are counted down to −17 eV. A shell may have gaps between its marks, so its centre is a mean and needn't be a level. Weight in a distant band can pull a mark far out, and the centre too.", "Densities of states are of both spins, and are converged to about 5%, except beside narrow peaks and in dips. Those at the Fermi level are averaged over about 0.1 eV, so beside a steep edge they take in its tail.", "The rest of the states lies in shells that aren't named, such as most elements' outer s, or in no orbital, as between the atoms. Most metals' empty p shells aren't projected on, so their neighbours' counts and shares take in part of that weight."], "structure": {"cell": {"a": 9.378, "c": 3.366}, "sites": [["Ti", "2a", 0, 0, 0], ["Ti", "8h", 0.301, 0.3739, 0], ["S", "8h", 0.063, 0.2624, 0]], "relaxed_in": "r²SCAN", "starting_structure": "a calculated one from the Open Quantum Materials Database"}, "values": {"filled_shells": {"Ti 3d": {"electrons_per_atom": 3.1, "centre_eV": -2.02, "lower_mark_eV": -6.7, "upper_mark_eV": -0.2}, "S 3p": {"electrons_per_atom": 4.6, "centre_eV": -5.09, "lower_mark_eV": -6.6, "upper_mark_eV": -3.7}}, "states_at_the_fermi_level_per_eV_per_atom": 0.82, "mean_states_per_eV_per_atom_in_ranges_from_the_fermi_level": {"−1.5 to 0 eV": 0.8, "−0.3 to 0 eV": 0.97, "0 to 0.3 eV": 0.55, "0 to 1.5 eV": 0.62}, "shares_at_the_fermi_level_percent": {"Ti 3d": 87, "S 3p": 6, "the rest": 6}, "states_at_the_fermi_level_per_eV_per_atom_of_its_element": {"Ti 3d": 1.29, "S 3p": 0.12}}, "ground_state": {"method": "r²SCAN", "program": "our DFT code", "energy_above_hull_meV_per_atom": 84, "magnetic_order": "none"}, "notes_on_the_results": {"notes": ["Within 1.5 eV of the Fermi level the density of states, per eV and atom and averaged over about 0.1 eV, is highest (1.03) at −0.75 eV. It stays above half of that from −1.43 to +0.13 eV. Within 1.5 eV of the Fermi level it is lowest (0.32) at the lower end of that range."]}, "run_times": {"this_property": ["Our DFT code, r²SCAN single point with density of states (9 atoms, 11×11×11 k-mesh, 21×21×21 k-mesh for the density of states): 46 s on 16 vCPUs (AMD EPYC)."]}}